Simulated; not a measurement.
{"formula": "In2CrPuO8", "space_group": "Cmmm", "property": "electric field gradients and quadrupole couplings", "method": {"name": "r²SCAN+U (U = 1 eV on Cr and 1 eV on Pu)", "program": "dft", "known_error": "In our tests on 74 crystals, none a known magnet or with a U, 83 quadrupole couplings lay typically 10% from the measured ones, but small ones can be far off, and in four salts with nearly degenerate d orbitals Fe's Mössbauer splittings were mostly 1.6 to 3 times too large."}, "notes": ["The gradients are for atoms at rest. Vzz is the tensor's principal value of largest size. A coupling is the size of eQVzz/h, for the isotope's tabulated quadrupole moment Q (Stone, IAEA, INDC(NDS)-0833, 2021). A site's number counts its element's sites in the structure's order.", "Spin–orbit coupling is left out, which can move the gradients at and beside In and Pu. In our tests it moved some heavy elements' by next to nothing, and Bi's in Bi₂Se₃ by over half.", "The gradients are those of the magnetic state, whose order, uneven filling of the orbitals or slight distortion can give a site a gradient or an asymmetry that the structure's symmetry forbids. Where it makes a site's atoms differ, the largest is given. An NQR line leaves out the hyperfine field of that order, which would split it.", "The remaining notes are on the crystal's structure and ground state.", "In our tests on oxides, the gap in r²SCAN with a U missed measured ones by 0.5 eV on average, and was about as often too wide as too narrow.", "r²SCAN+U can choose the wrong magnetic order, or give one to a crystal that really has none."], "caution": "Some of these results are doubtful; see the notes after them.", "values": {"sites": {"In": {"Vzz_1e21_V_per_m2": 5.12, "asymmetry": 0.61, "Vzz_axis": "along b (towards a neighbouring O)", "isotope": "115In", "quadrupole_coupling_size_MHz": 95.6, "highest_NQR_line_MHz": 15.4}, "Cr": {"Vzz_1e21_V_per_m2": 9.0, "asymmetry": 0.24, "isotope": "53Cr", "quadrupole_coupling_size_MHz": 32.6, "highest_NQR_line_MHz": 16.5}, "Pu": {"Vzz_1e21_V_per_m2": null}, "O1": {"Vzz_1e21_V_per_m2": 4.41, "asymmetry": 0.06, "isotope": "17O", "quadrupole_coupling_size_MHz": 2.73, "highest_NQR_line_MHz": 0.819}, "O2": {"Vzz_1e21_V_per_m2": -3.62, "asymmetry": 0.86, "isotope": "17O", "quadrupole_coupling_size_MHz": 2.24, "highest_NQR_line_MHz": 0.605}, "O3": {"Vzz_1e21_V_per_m2": -6.53, "asymmetry": 0.17, "isotope": "17O", "quadrupole_coupling_size_MHz": 4.04, "highest_NQR_line_MHz": 1.21}}}, "structure": {"cell": {"a": 6.7, "b": 6.882, "c": 6.425}, "sites": [["In", "4k", 0, 0, 0.2375], ["Cr", "2b", 0.5, 0, 0], ["Pu", "2c", 0.5, 0, 0.5], ["O", "4g", 0.2224, 0, 0], ["O", "4h", 0.1965, 0, 0.5], ["O", "8n", 0, 0.3181, 0.2365]], "relaxed_in": "r²SCAN+U (U = 1 eV on Cr and 1 eV on Pu)", "starting_structure": "a calculated one from the Alexandria database"}, "ground_state": {"method": "r²SCAN+U", "program": "dft", "energy_above_hull_meV_per_atom": 127, "magnetic_order": "ferromagnetic"}, "notes_on_the_results": {"notes": ["In 10²¹ V/m², Vzz comes out as +63.8 (asymmetry 0.38) at Pu. That isn't given as a value, since the f shell may be partly filled, and this calculation can't be relied on for which of its orbitals are filled.", "By Löwdin's projections, In's p orbital along the axis of Vzz holds 0.39 electrons, and the two across it 0.38 each on average. These counts move charge from anions to cations, so they compare only between sites with like neighbours, and to about 0.03 electron. In our tests an imbalance of under 0.2 electron followed the gradient poorly.", "Where the asymmetry is near 1, Vzz's sign and axis say little.", "The remaining notes are on the crystal's structure and ground state.", "The ground state's moments on plutonium are the spins alone, without the orbital moments that spin–orbit coupling brings. The real moments on plutonium, and their order, may be quite different, or they may vanish.", "The gap depends on the magnetic order: on the k-points of the final runs in r²SCAN+U, an order with opposed spins at +1.9 meV per Cr or Pu atom has a gap about 0.3 eV wider than the given order's.", "The electrons with a U may settle in several states, and this is the lowest that a search found in this cell."]}, "run_times": {"this_property": ["r²SCAN+U single point with electric field gradients (12 atoms, 256 k-points, spin-polarised): 1.7 min on 4 vCPUs (Intel Xeon).", "r²SCAN+U single point (12 atoms, 256 k-points, spin-polarised): 59 s on 4 vCPUs (Intel Xeon).", "Together these used 11 vCPU-minutes."]}}